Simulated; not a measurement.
{"formula": "YCuTe2", "space_group": "P3m1", "property": "point defect", "of": {"defect": "N on Te's site", "site": ["Te", "1b", "1/3", "2/3", 0.7523]}, "method": {"name": "HSE06 supercell at one k-point, with the atoms held where r²SCAN+rVV10 left them after a search in PBEsol, and corrected for its size", "program": "VASP 6.6.1, with our DFT code for the band gap and the permittivities, and pydefect 0.10.1 for the correction"}, "notes": ["Only the nearest neighbours are listed, so longer bonds may be left out.", "A shallow level's depth isn't the hybrid's own, since the model takes its mass and permittivity from the study in r²SCAN.", "The remaining notes are on the crystal's structure and ground state.", "r²SCAN+rVV10 puts Cu's and Ag's filled d levels too high, so such a compound's gap is typically 0.6 to 1.1 eV too narrow, and can close.", "With spin–orbit coupling a gap in r²SCAN+rVV10 is usually too narrow, so it needn't be nearer the real one than the gap without."], "caution": "Some of these results are doubtful; see the notes after them.", "structure": {"cell": {"a": 4.323, "c": 6.856}, "sites": [["Y", "1a", 0, 0, 0], ["Cu", "1b", "1/3", "2/3", 0.3732], ["Te", "1b", "1/3", "2/3", 0.7523], ["Te", "1c", "2/3", "1/3", 0.2771]], "relaxed_in": "r²SCAN+rVV10", "starting_structure": "a calculated one from the Open Quantum Materials Database"}, "values": {"host_band_gap_eV": 1.13, "stable_charges": [0, -1], "transition_levels": [{"charges": "0/-1", "above_valence_band_eV": 0.02, "below_conduction_band_eV": 1.1, "kind": "shallow acceptor"}]}, "ground_state": {"method": "r²SCAN+rVV10", "program": "our DFT code", "energy_above_hull_meV_per_atom": 29, "magnetic_order": "none"}, "notes_on_the_results": {"notes": ["Charges from +1 to −1 were calculated, in a supercell of 48 atoms whose images lie 11.0 Å apart. There, at one mean-value k-point, away from Γ, VASP relaxed ten defect structures with PBEsol, and then, with r²SCAN+rVV10, the best at each charge that the defect held. A relaxation stops, often at its first step in the second functional, once it is predicted to gain under 4 meV more in the first or 8 meV in the second, and that gain is counted. One that runs out of steps may have up to 50 meV left. The size correction (after Kumagai and Oba) uses a static permittivity of 13.5 to 18.2 by axis. Of two sites it is on the one that is lowest at a charge of −1, by 0.80 eV in PBEsol. Its other charges were started only there, and on another site its levels may differ.", "VASP then ran HSE06 on two of the defect's structures and on the perfect cell, with the atoms held. Those are the states that were stable in r²SCAN or might become so, and the hybrid hasn't tested any other charge. The valence-band top is the perfect cell's highest level, moved by r²SCAN's step from its k-point to the true top, and the gap of 1.1 eV is HSE06's by our DFT code. These values leave out spin–orbit coupling, which narrows the ground state's gap by 0.23 eV.", "As the Fermi level rises through the gap, the defect's charge goes from 0 to −1. (0/−1) is shallow: no deeper state of its hole was found, and a hydrogen-like model with a calculated band mass of 0.41 free-electron masses binds it by roughly 0.021 eV. No positive state was found to be stable in the gap.", "Counting from the valence-band top, the study from r²SCAN+rVV10's energies, in the same gap, has (0/−1) shallow, about 0.021 eV from the valence-band top by a hydrogen-like model.", "At a charge of −1, it has 1 Cu at 1.91 Å and 3 Y at 2.23 Å, where Te had 1 Cu at 2.60 Å and 3 Y at 3.02 Å, and lies 0.7 Å off the site, and one Cu atom has moved 1.3 Å towards the defect's site.", "In HSE06 some of the charge is in a band at a charge of 0, so that state is left out.", "These further numbers aren't settled. A state at a charge of 0 isn't counted, since some of the charge is in a band. If it is counted, then by HSE06's own states, at 0 and −1, (0/−1) lies 0.16 eV inside the valence band. The energy of so spread a hole depends on the cell. At its one k-point, the perfect crystal's highest filled level lies 0.24 eV below the valence-band top, and the hole gains up to 0.10 eV by exchange with itself.", "The remaining notes are on the crystal's structure and ground state.", "Another structure of this formula, one from the Materials Project in space group P2/m, lies 7 meV per atom below the crystal."], "on_the_method": {"known_error": "Only two deep acceptors' levels were checked, which were 0.06 and 0.13 eV deeper than measured."}}, "run_times": {"this_property": ["Our DFT code, r²SCAN single point, 2 runs (4 atoms): 6 s (108 k-points) and 9 s (450 k-points) on 4 vCPUs (AMD EPYC).", "Our DFT code, r²SCAN single point with band energies, 3 runs (4 atoms, 243 k-points): from 10 s (bands at 12 k-points) to 15 s (bands at 142 k-points) on 4 vCPUs (AMD EPYC), summing to 36 s.", "Our DFT code, HSE06 single point with band energies (4 atoms, 196 k-points, bands at 3 k-points): 43 s on 16 vCPUs (AMD EPYC).", "Our DFT code, HSE06 single point (4 atoms, 196 k-points): 27 s on 16 vCPUs (AMD EPYC).", "Our DFT code, r²SCAN single point with band energies (4 atoms, 240 k-points, bands at 4 k-points): 5 s on 4 vCPUs (AMD EPYC).", "Our DFT code, r²SCAN DFPT Γ-point phonons, permittivity and Born charges with their ground state (4 atoms, 196 k-points, 700-point k-mesh for the density and further k-points of its own for the field's response): 81 s on 4 vCPUs (AMD EPYC).", "pydefect, finite-size charge corrections, 10 runs: 2 to 3 s each on 4 vCPUs (Intel Xeon), summing to 22 s.", "Its runs, timed or not, include those on the perfect crystal, and the semilocal search for the defect's structures."]}}